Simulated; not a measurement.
{"formula": "BaZn2V2O8", "space_group": "P-3", "property": "spin–orbit splittings at the band edges", "method": {"name": "r²SCAN with spin–orbit coupling", "program": "dft", "known_error": "In our tests on 11 semiconductors with no atom heavier than tellurium, r²SCAN's split-off energies were typically 5% under the measured ones (in Carrier and Wei, arXiv:cond-mat/0403409), while its gaps are usually too narrow, and its spin splittings have had only one test against measurement (Sakano et al., arXiv:1205.3005)."}, "notes": ["The bands, and so the gap, were made self-consistent with spin–orbit coupling, with no atom moved.", "The crystal has an inversion, which with time reversal keeps every level twofold, so no band's spins are split.", "The remaining notes are on the crystal's structure and ground state.", "In our tests on thirteen oxides of pentavalent V, the gap in r²SCAN was from 13% narrower than the measured one to 30% wider, and more often wider."], "values": {"r²SCAN_gap_without_the_coupling_eV": 4.03, "r²SCAN_gap_with_the_coupling_eV": 4.03, "valence_top_at": "A", "conduction_bottom_at": "L", "valence_spin_splitting_meV": 0, "valence_spin_splitting_coefficient_α_eV_Å": 0, "conduction_spin_splitting_meV": 0, "conduction_spin_splitting_coefficient_α_eV_Å": 0}, "structure": {"cell": {"a": 5.553, "c": 8.146}, "sites": [["Ba", "1a", 0, 0, 0], ["Zn", "2d", "1/3", "2/3", 0.2915], ["V", "2d", "1/3", "2/3", 0.7284], ["O", "2d", "1/3", "2/3", 0.524], ["O", "6g", 0.0187, 0.4066, 0.8026]], "relaxed_in": "r²SCAN", "starting_structure": "a calculated one, made by putting other elements into a structure from the Materials Project or the Crystallography Open Database and relaxing it with the learned potential PET-OMat"}, "ground_state": {"method": "r²SCAN", "program": "dft", "energy_above_hull_meV_per_atom": 1, "magnetic_order": "none"}, "notes_on_the_results": {"notes": ["Without the coupling, neither edge is a threefold level that lies clear of the other bands, so no split-off energy is given."]}, "run_times": {"this_property": ["r²SCAN+SOC single point with band energies (13 atoms, 48 k-points, with a search for the band edges over many further k-points): 10 s on 16 vCPUs (AMD EPYC)."]}}